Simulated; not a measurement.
{"molecule": "BCl(NH2)2", "what": "How diaminochloroborane ionises, takes up an electron and breaks into ions, in the gas", "formula": "H4BClN2", "ligands": {"NH2": "amido"}, "about": "Each species is calculated as one molecule in vacuum, in its lowest form found. Molecules are chosen to fill series, and some have never been made.", "series": ["The ions of MCl(NH2)2, in the gas", "The ions of B(NH2)2X, in the gas", "The ions of BClX2, in the gas", "The ions of BCl₃₋ₙ(NH2)ₙ, in the gas", "The ions of BCl(NH2)ₙ, in the gas", "Ions by the loss of Cl from MCl(NH2)2, in the gas", "Ions by the loss of X from B(NH2)2X, in the gas", "Ions by the loss of Cl from BClX2, in the gas", "Ions by the loss of Cl from BCl₃₋ₙ(NH2)ₙ, in the gas", "Ions by the loss of Cl from BCl(NH2)ₙ, in the gas", "Ions by the loss of NH2 from MCl(NH2)2, in the gas", "Ions by the loss of NH2 from B(NH2)2X, in the gas", "Ions by the loss of X from BClX2, in the gas", "Ions by the loss of NH2 from BCl₃₋ₙ(NH2)ₙ, in the gas"], "method": {"program": "PySCF 2.15.1, with density fitting. Our own code converges most of its orbitals, by direct minimisation, moves the atoms, and does some of its sums in a faster order.", "structures": "Relaxed in ωB97X-D3(BJ) and def2-TZVP (def2-SVP on C and H past 12 atoms), with core potentials beyond Kr, and with diffuse s and p functions for an anion. Differences of its forces gave the harmonic vibrations. Hirshfeld's charges and spins rest on spherical, spin-restricted Hartree–Fock atoms in their ground configurations, with fractional fillings.", "search": "A neutral's shapes, conformers and spins were searched with the learned potential OrbMol-v2, and then with DFT. Each ion was relaxed in its likely spins, first in def2-SVP, from the neutral's structure, from forms that the potential proposed and, with up to 8 atoms, from stretched and bent ones. It's the lowest form that any start reached, even if its bonds changed. Other isomers weren't searched for, and may lie lower.", "energies": "Differences of single points on those structures, with all electrons and scalar relativity (X2C), in x2c-TZVPPall with diffuse s, p and d functions (on H, x2c-TZVPall with a diffuse s). Each electronic state is the lowest found in ωB97X-D3(BJ), and the other methods start from it. Open shells are unrestricted, and so is a singlet where that was found to lower it. The main method is ωB97M-V, whose VV10 term is added after convergence, and B2GP-PLYP is a double hybrid. Each species has the spin that is lowest in ωB97M-V, unless all three other functionals put another lower. PBE0, and r²SCAN more so, tend to spread a hole or an extra electron too widely, which makes such ions too stable. An anion counts only if it holds its electron, in ωB97M-V and at its own structure, since the energy of one that doesn't depends on the basis.", "CCSD(T)": "On BHandHLYP's determinant of the same state, in x2c-QZVPPall with diffuse s to f functions (on H, x2c-TZVPPall with diffuse s and p). The empty orbitals are cut to the natural ones with fillings over about 10⁻⁴, and MP2 adds the rest. The valence is correlated, with the outer core of groups 1 to 12 and the filled d shell of groups 13 and 14. It isn't extrapolated to a complete basis.", "shared_terms": "Every method's value includes the same spin–orbit shift, from two-component X2C with Boettger's screening, in a split-valence basis, with 30% exact and 70% non-collinear Slater exchange, whose spin part is scaled where a transition metal's spin would otherwise change. In tests that scaling itself lowered a state by up to 0.14 eV (2% of an ionisation energy), and which states had it isn't recorded. The shift can also miss much of a degenerate level's lowering, which matters most in small radicals of heavy metals. Adiabatic values and thresholds are for 0 K, with the same unscaled zero-point energies. Vertical ones have none. An affinity is positive where the anion lies below the neutral.", "neutrals_whose_search_was_refined_in_PBE0-D3(BJ)_in_dft": ["BCl(NH2)2", "B(NH2)2", "BCl(NH2)", "NH2"]}, "checks_against_measurements": ["On 58 measured vertical ionisation energies of main-group molecules (all closed-shell, and mostly halides, hydrides and organics), ωB97M-V is off by a mean of 0.14 eV (1.3%), which passes the limit of 3% that was set beforehand, as do its trends. Its mean signed error is -0.7%, and its largest is 0.64 eV. Its differences between related molecules are 8% off, and 123 of the 123 that are clearly not zero have the right sign. The other methods' mean errors are PBE0-D3(BJ) 2.6% on 58, r²SCAN-D4 3.9% on 58, B2GP-PLYP-D3(BJ) 1.5% on 58, CCSD(T) 0.8% on 57.", "On 34 measured adiabatic ionisation energies of main-group molecules (mostly small hydrides, halides and alkyls, and none of Ga, In, Sn or Zn), ωB97M-V is off by a mean of 0.16 eV (1.6%), which passes the limit of 3% that was set beforehand, as do its trends. It had no case like this one, so this counts as unchecked.", "On 16 measured thresholds of dissociative ionisation (of halomethanes, three hydrides and three carbonyls), ωB97M-V is off by a mean of 0.25 eV (2.1%), which passes the limit of 3% that was set beforehand, as do its trends. It had no case like this one, so this counts as unchecked.", "Vertical affinities and the other thresholds have no check of their own."], "check_of_the_search": "120 of these molecules, of up to 25 atoms, were drawn at random and calculated again from other starts, with twice the search. Of 63 main-group ones, 59 kept their ionisation energies and adiabatic affinity within 0.05 eV (about 0.5% of an ionisation energy), and in 1 a value changed by over 0.2 eV or only one search found the ion. Of 57 with a transition metal, 54 kept their ionisation energies and adiabatic affinity within 0.05 eV (about 0.5% of an ionisation energy), and in none a value changed by over 0.2 eV or only one search found the ion.", "check_in_a_second_code": "Psi4 1.11 repeated ωB97M-V's single points for 56 small molecules drawn at random, from its own first guess and with no search for the electronic state. Of 99 adiabatic ionisation energies and affinities, 88 agree within 0.02 eV (about 0.2% of an ionisation energy, or 1% of an affinity), and 9 differ by over 0.1 eV. In 8 of those Psi4's total energies are the higher, as they would be if it stopped in a higher state. The median difference is 0.3 meV. ", "ionisation": {"vertical_ionisation_energy": {"eV": {"ωB97M-V": 9.81, "PBE0-D3(BJ)": 9.59, "r²SCAN-D4": 9.44, "B2GP-PLYP-D3(BJ)": 9.79, "CCSD(T)": 9.88}, "agreement": "They agree on its sign, and span 0.44 eV (4% of ωB97M-V's).", "of_which_eV": {"spin–orbit": 0.0}}, "adiabatic_ionisation_energy": {"eV": {"ωB97M-V": 9.63, "PBE0-D3(BJ)": 9.41, "r²SCAN-D4": 9.26, "B2GP-PLYP-D3(BJ)": 9.6, "CCSD(T)": 9.69}, "agreement": "They agree on its sign, and span 0.43 eV (4% of ωB97M-V's).", "of_which_eV": {"zero-point": -0.03, "spin–orbit": 0.0}}, "the_ion's_relaxation_from_the_neutral's_structure_in_ωB97M-V_eV": -0.15, "the_orbital_that_is_emptied_in_ωB97M-V": {"percent_on": {"N 2p": 100}, "rms_radius_Å": 1.6, "without_that_electron_it_is_a": "doublet"}}, "attachment": {"notes": ["At the neutral's structure, BCl(NH2)2⁻ isn't bound in these calculations, so no vertical affinity is given.", "No form of BCl(NH2)2⁻ was found that holds its electron and lies less than 1 eV above BCl(NH2)2, in ωB97X-D3(BJ) and without zero-point energy.", "With its dipole of 2.8 D in ωB97M-V, the neutral may hold an electron very weakly at its own structure, farther out than these bases reach."]}, "breaking": {"a_threshold_is": "The least energy that an electron has to bring, for two parts at rest in their lowest forms. An ion can appear later than that, since no barrier or rate of breaking is calculated, and attachment happens only at the molecule's resonances, which aren't calculated either. A negative threshold means that the step gives out energy. To break a bond into neutrals or an ion pair, an electron usually has to excite the molecule first, which can take several eV more than the energy given. Only the breaks that are listed were calculated, and another, such as one within a ligand or the loss of H2 or HX, may need less.", "breaks": [{"parts": [{"species": "B(NH2)2", "name": "diamidoboron", "spins": {"B(NH2)2": "doublet", "B(NH2)2⁺": "singlet", "B(NH2)2⁻": "singlet"}, "in_ωB97M-V_eV": {"adiabatic ionisation energy": 5.65, "adiabatic electron affinity": 0.06}}, {"species": "Cl", "name": "chlorine atom", "spins": {"Cl": "doublet", "Cl⁺": "triplet", "Cl⁻": "singlet"}, "in_ωB97M-V_eV": {"adiabatic ionisation energy": 12.99, "adiabatic electron affinity": 3.59}}], "thresholds": [{"bond dissociation energy at 0 K": "BCl(NH2)2 → B(NH2)2 + Cl", "eV": {"ωB97M-V": 5.4, "PBE0-D3(BJ)": 5.22, "r²SCAN-D4": 5.16, "B2GP-PLYP-D3(BJ)": 5.23, "CCSD(T)": 5.29}, "agreement": "They agree on its sign, and span 0.24 eV (4% of ωB97M-V's).", "of_which_eV": {"zero-point": -0.12, "spin–orbit": -0.04}}, {"dissociative ionisation": "e⁻ + BCl(NH2)2 → B(NH2)2⁺ + Cl + 2 e⁻", "eV": {"ωB97M-V": 11.04, "PBE0-D3(BJ)": 11.11, "r²SCAN-D4": 11.12, "B2GP-PLYP-D3(BJ)": 11.01, "CCSD(T)": 11.11}, "agreement": "They agree on its sign, and span 0.11 eV (1% of ωB97M-V's).", "of_which_eV": {"zero-point": -0.07, "spin–orbit": -0.04}, "dissociation_energy_of_BCl(NH2)2⁺_into_these_in_ωB97M-V_eV": 1.42}, {"dissociative ionisation": "e⁻ + BCl(NH2)2 → B(NH2)2 + Cl⁺ + 2 e⁻", "eV": {"ωB97M-V": 18.38, "PBE0-D3(BJ)": 18.19, "r²SCAN-D4": 18.19, "B2GP-PLYP-D3(BJ)": 18.12, "CCSD(T)": 18.19}, "agreement": "They agree on its sign, and span 0.26 eV (1% of ωB97M-V's).", "of_which_eV": {"zero-point": -0.12, "spin–orbit": -0.01}, "dissociation_energy_of_BCl(NH2)2⁺_into_these_in_ωB97M-V_eV": 8.75}, {"dissociative attachment": "e⁻ + BCl(NH2)2 → B(NH2)2⁻ + Cl", "eV": {"ωB97M-V": 5.34, "PBE0-D3(BJ)": 5.32, "r²SCAN-D4": 5.29, "B2GP-PLYP-D3(BJ)": 5.26, "CCSD(T)": 5.13}, "agreement": "They agree on its sign, and span 0.21 eV (4% of ωB97M-V's).", "of_which_eV": {"zero-point": -0.19, "spin–orbit": -0.04}}, {"dissociative attachment": "e⁻ + BCl(NH2)2 → B(NH2)2 + Cl⁻", "eV": {"ωB97M-V": 1.81, "PBE0-D3(BJ)": 1.7, "r²SCAN-D4": 1.59, "B2GP-PLYP-D3(BJ)": 1.73, "CCSD(T)": 1.76}, "agreement": "They agree on its sign, and span 0.22 eV (12% of ωB97M-V's).", "of_which_eV": {"zero-point": -0.12, "spin–orbit": 0.0}}, {"ion pair": "e⁻ + BCl(NH2)2 → B(NH2)2⁺ + Cl⁻ + e⁻", "eV": {"ωB97M-V": 7.46, "PBE0-D3(BJ)": 7.59, "r²SCAN-D4": 7.55, "B2GP-PLYP-D3(BJ)": 7.5, "CCSD(T)": 7.59}, "agreement": "They agree on its sign, and span 0.13 eV (2% of ωB97M-V's).", "of_which_eV": {"zero-point": -0.07, "spin–orbit": 0.0}}]}, {"parts": [{"species": "BCl(NH2)", "name": "amidochloroboron", "spins": {"BCl(NH2)": "doublet", "BCl(NH2)⁺": "singlet", "BCl(NH2)⁻": "singlet"}, "in_ωB97M-V_eV": {"adiabatic ionisation energy": 6.68, "adiabatic electron affinity": 0.75}}, {"species": "NH2", "name": "amino radical", "spins": {"NH2": "doublet", "NH2⁺": "triplet", "NH2⁻": "singlet"}, "in_ωB97M-V_eV": {"adiabatic ionisation energy": 11.11, "adiabatic electron affinity": 0.67}}], "thresholds": [{"bond dissociation energy at 0 K": "BCl(NH2)2 → BCl(NH2) + NH2", "eV": {"ωB97M-V": 5.59, "PBE0-D3(BJ)": 5.36, "r²SCAN-D4": 5.17, "B2GP-PLYP-D3(BJ)": 5.45, "CCSD(T)": 5.47}, "agreement": "They agree on its sign, and span 0.42 eV (8% of ωB97M-V's).", "of_which_eV": {"zero-point": -0.26, "spin–orbit": 0.0}}, {"dissociative ionisation": "e⁻ + BCl(NH2)2 → BCl(NH2)⁺ + NH2 + 2 e⁻", "eV": {"ωB97M-V": 12.27, "PBE0-D3(BJ)": 12.29, "r²SCAN-D4": 12.15, "B2GP-PLYP-D3(BJ)": 12.25, "CCSD(T)": 12.33}, "agreement": "They agree on its sign, and span 0.18 eV (1% of ωB97M-V's).", "of_which_eV": {"zero-point": -0.27, "spin–orbit": 0.0}, "dissociation_energy_of_BCl(NH2)2⁺_into_these_in_ωB97M-V_eV": 2.64}, {"dissociative ionisation": "e⁻ + BCl(NH2)2 → BCl(NH2) + NH2⁺ + 2 e⁻", "eV": {"ωB97M-V": 16.7, "PBE0-D3(BJ)": 16.46, "r²SCAN-D4": 16.26, "B2GP-PLYP-D3(BJ)": 16.53, "CCSD(T)": 16.6}, "agreement": "They agree on its sign, and span 0.44 eV (3% of ωB97M-V's).", "of_which_eV": {"zero-point": -0.33, "spin–orbit": 0.0}, "dissociation_energy_of_BCl(NH2)2⁺_into_these_in_ωB97M-V_eV": 7.07}, {"dissociative attachment": "e⁻ + BCl(NH2)2 → BCl(NH2)⁻ + NH2", "eV": {"ωB97M-V": 4.83, "PBE0-D3(BJ)": 4.87, "r²SCAN-D4": 4.74, "B2GP-PLYP-D3(BJ)": 4.87, "CCSD(T)": 4.74}, "agreement": "They agree on its sign, and span 0.13 eV (3% of ωB97M-V's).", "of_which_eV": {"zero-point": -0.31, "spin–orbit": 0.0}}, {"dissociative attachment": "e⁻ + BCl(NH2)2 → BCl(NH2) + NH2⁻", "eV": {"ωB97M-V": 4.92, "PBE0-D3(BJ)": 4.82, "r²SCAN-D4": 4.64, "B2GP-PLYP-D3(BJ)": 4.8, "CCSD(T)": 4.75}, "agreement": "They agree on its sign, and span 0.28 eV (6% of ωB97M-V's).", "of_which_eV": {"zero-point": -0.27, "spin–orbit": 0.0}}, {"ion pair": "e⁻ + BCl(NH2)2 → BCl(NH2)⁺ + NH2⁻ + e⁻", "eV": {"ωB97M-V": 11.6, "PBE0-D3(BJ)": 11.75, "r²SCAN-D4": 11.62, "B2GP-PLYP-D3(BJ)": 11.6, "CCSD(T)": 11.61}, "agreement": "They agree on its sign, and span 0.15 eV (1% of ωB97M-V's).", "of_which_eV": {"zero-point": -0.28, "spin–orbit": 0.0}}]}], "notes": ["In ωB97M-V the lowest dissociative ionisation here is e⁻ + BCl(NH2)2 → B(NH2)2⁺ + Cl + 2 e⁻, at 11.04 eV. It's the lowest in the other methods too.", "In ωB97M-V the lowest dissociative attachment here is e⁻ + BCl(NH2)2 → B(NH2)2 + Cl⁻, at 1.81 eV. It's the lowest in the other methods too."]}, "structures": [{"species": "BCl(NH2)2", "spin": "singlet", "in_ωB97X-D3(BJ)": {"parts": [{"part": "B", "count": 1, "Hirshfeld_charge_e": 0.19}, {"part": "Cl", "count": 1, "distances_Å": {"B–Cl": 1.793}, "Hirshfeld_charge_e": -0.14}, {"part": "NH2", "count": 2, "distances_Å": {"B–N": 1.409}, "Hirshfeld_charge_e": -0.02}], "angles_degrees": {"Cl–B–N": [118], "N–B–N": [125]}, "zero_point_energy_eV": 1.617, "harmonic_wavenumbers_cm⁻¹": "321 327 349 367 393 538 586 625 877 938 1254 1434 1638 1639 3650 3654 3751 3752", "atoms_Å": "B 0.000 0.000 0.000; Cl 0.478 -1.073 -1.355; N 0.342 -0.401 1.307; H 0.117 0.132 2.128; H 0.836 -1.256 1.485; N -0.691 1.186 -0.316; H -0.913 1.432 -1.264; H -1.000 1.849 0.372"}}, {"species": "BCl(NH2)2⁺", "spin": "doublet", "⟨S²⟩_in_ωB97M-V": 0.78, "starts_relaxed": {"by the learned potential": 26, "by DFT": 7}, "in_ωB97X-D3(BJ)": {"parts": [{"part": "B", "count": 1, "Hirshfeld_charge_e": 0.26, "Hirshfeld_spin": -0.01}, {"part": "Cl", "count": 1, "distances_Å": {"B–Cl": 1.724}, "Hirshfeld_charge_e": 0.02, "Hirshfeld_spin": -0.02}, {"part": "NH2", "count": 2, "distances_Å": {"B–N": 1.432}, "Hirshfeld_charge_e": 0.36, "Hirshfeld_spin": 0.52}], "angles_degrees": {"Cl–B–N": [123], "N–B–N": [114]}, "zero_point_energy_eV": 1.585, "harmonic_wavenumbers_cm⁻¹": "284 306 352 460 483 672 772 786 811 894 929 1303 1595 1643 3508 3527 3617 3620", "atoms_Å": "B 0.000 0.000 0.000; Cl 0.486 -1.044 -1.283; N 0.264 -0.289 1.378; H -0.009 0.304 2.156; H 0.757 -1.133 1.660; N -0.702 1.228 -0.219; H -0.947 1.541 -1.156; H -1.001 1.863 0.515"}}], "run_times": ["ωB97X-D3(BJ) relaxations of a neutral species, with its vibrations, and its single points in four functionals and with spin–orbit coupling, and its ions at that structure, its Hartree–Fock orbitals and its dipole in small fields, in PySCF, 5 runs (1 to 8 atoms): 20 to 331 s each on 4 vCPUs (AMD EPYC).", "CCSD(T) in a quadruple-zeta basis, in PySCF, 2 runs (8 atoms): 181 to 256 s each on 8 vCPUs (AMD EPYC).", "search over the ions' shapes, conformers and spins, with the learned potential OrbMol-v2, 4 runs (3 to 8 atoms): 16 to 31 s each on 4 vCPUs (AMD EPYC).", "ωB97X-D3(BJ) relaxations of a cation, with its vibrations, and its single points in four functionals and with spin–orbit coupling, in PySCF, 5 runs (1 to 8 atoms): 14 to 372 s each on 4 vCPUs (AMD EPYC, Intel Xeon).", "ωB97X-D3(BJ) relaxations of an anion, in PySCF (8 atoms): 144 s on 4 vCPUs (AMD EPYC).", "CCSD(T) in a quadruple-zeta basis, in PySCF, 12 runs (1 to 7 atoms): 6 to 129 s each on 4 vCPUs (AMD EPYC).", "ωB97X-D3(BJ) relaxations of an anion, with its vibrations, and its single points in four functionals and with spin–orbit coupling, in PySCF, 4 runs (1 to 7 atoms): 13 to 154 s each on 4 vCPUs (AMD EPYC)."]}